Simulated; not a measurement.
{"material": "GeH on BiOBr", "family": "stacked monolayers of unlike semiconductors", "design": {"first": "BiOBr", "second": "GeH"}, "what": "The band offsets of one monolayer on another. The barrier for an electron is the second sheet's conduction edge less the first's, and for a hole the first's valence edge less the second's. Where a sheet's two faces are of different elements, the one named last faces the other sheet. A polar sheet's free structure may be given either way up. No sheet's stability was tested. Structures are Cartesian, in Å.", "method": "The programs are VASP 6.6.1 (our patched build r9) and our DFT code, both without spin polarisation. Each free sheet is relaxed in r²SCAN+rVV10 in VASP, within its structure type, after a rough relaxation in PBEsol. Its band edges against the vacuum are from HSE06 in VASP, plus a shift by spin–orbit coupling. Its r²SCAN edges, which are given for comparison, are also VASP's, without the coupling. For BiOBr, the spin–orbit shift is the difference between HSE06's bands with and without the coupling, in our DFT code. That sheet's bands are then interpolated onto a finer k-mesh, with the help of r²SCAN's bands with the coupling, also from our DFT code. For GeH, the spin–orbit shift is from r²SCAN in VASP. A slightly strained common cell gives the spacing, the binding and the dipole that joining makes, which is added to the offsets. The stack is relaxed in r²SCAN+rVV10 in VASP, with no dipole correction, and then in our DFT code, with a dipole correction, to forces of 0.03 eV/Å. Its binding and dipole are from single points in r²SCAN+rVV10 in our DFT code, with a dipole correction and without spin–orbit coupling. The common cell stands for a twisted or incommensurate stack, on which the spacing and binding depend. The sheets' mixing of states and screening of each other are left out, as are excitons, and an alloy is one ordered cell. The check against measurements used only VASP, with spin–orbit shifts from r²SCAN, so the steps in our DFT code are untested against measurement.", "check_against_measurements": {"summary": "No barrier for electrons was scored against a measurement in this family. Five between dichalcogenides of Mo, W or Pt were missed by 0.07 eV on average (Baranowski 2017, Li 2021, Catanzaro 2023, Zhao 2024, Zhang 2025). The one that was found for another sheet, from MoS₂ into BN, is converted from two measurements for holes that disagree (Xing 2020, Huberich 2026), and the calculation is 1.3 eV under their mean. The barrier for holes failed its check, mostly through doubtful measurements that it missed by up to 2.8 eV, as from WSe₂ into SnS₂ (Zribi 2019). It was 0.4 to 0.5 eV too small into BN from three dichalcogenides (Ulstrup 2019, Sushko 2020, Magorrian 2022), and 0.4 too large from MoSe₂ into PbI₂ (Xiao 2020). From WS₂ into GaS it is 0.97 eV, against 0.58 for stoichiometric GaS and 0.92 for a sulphur-poor film (Lu 2021). The least change below is a guess from those misses. No binding energy was checked.", "properties": {"barrier for electrons": {"bar": "unchecked", "least_change_taken_as_resolved": "0.6 eV"}}, "failed": {"barrier for holes": "an error in a change of 1.12 eV, against a bar of 0.35 and 1.07 for predicting no change, mostly through three doubtful measurements among nine"}}, "caution": "Some of these results are doubtful; see the notes after them.", "first": {"name": "BiOBr", "formula": "BiOBr", "structure_type": "square, like PbFCl", "edges_against_the_facing_vacuum_eV": {"r2SCAN": {"valence": -7.564, "conduction": -4.671}, "HSE06": {"valence": -7.965, "conduction": -4.554}, "HSE06_with_spin_orbit_shift": {"valence": -7.894, "conduction": -4.886}}, "edges_in_this_cell's_zone": ["0.43 Å⁻¹ from Γ", "Γ"], "gap_eV": 3.008, "least_direct_gap_eV": 3.494, "vacuum_rise_from_far_to_facing_side_eV": 0.0, "before_relaxing": {"symbols": ["Br", "Bi", "O", "O", "Bi", "Br"], "cell": [[3.876, 0.0, 0.0], [0.0, 3.876, 0.0], [0.0, 0.0, 19.5568]], "positions": [[0.0, 1.938, 7.0], [1.938, 0.0, 8.57], [0.0, 0.0, 9.7784], [1.938, 1.938, 9.7784], [0.0, 1.938, 10.9868], [1.938, 0.0, 12.5568]]}, "relaxed": {"symbols": ["Br", "Bi", "O", "O", "Bi", "Br"], "cell": [[3.898325, 0.0, 0.0], [0.0, 3.898325, 0.0], [0.0, 0.0, 19.696938]], "positions": [[0.0, 1.949162, 7.0], [1.949162, 0.0, 8.593389], [0.0, 0.0, 9.848469], [1.949162, 1.949162, 9.848469], [0.0, 1.949162, 11.103549], [1.949162, 0.0, 12.696938]]}}, "second": {"name": "GeH", "formula": "GeH", "structure_type": "a honeycomb capped on both sides", "edges_against_the_facing_vacuum_eV": {"r2SCAN": {"valence": -5.007, "conduction": -3.434}, "HSE06": {"valence": -5.224, "conduction": -3.176}, "HSE06_with_spin_orbit_shift": {"valence": -5.13, "conduction": -3.178}}, "edges_in_this_cell's_zone": ["Γ", "Γ"], "gap_eV": 1.952, "least_direct_gap_eV": 1.952, "vacuum_rise_from_far_to_facing_side_eV": -0.0, "before_relaxing": {"symbols": ["H", "Ge", "Ge", "H"], "cell": [[4.008, 0.0, 0.0], [-2.004, 3.47103, 0.0], [0.0, 0.0, 17.656641]], "positions": [[0.0, 0.0, 7.0], [0.0, 0.0, 8.51], [-0.0, 2.31402, 9.146641], [-0.0, 2.31402, 10.656641]]}, "relaxed": {"symbols": ["H", "Ge", "Ge", "H"], "cell": [[3.999243, 0.0, 0.0], [-1.999622, 3.463446, 0.0], [0.0, 0.0, 17.814581]], "positions": [[0.0, 0.0, 7.0], [0.0, 0.0, 8.537005], [0.0, 2.308964, 9.277576], [0.0, 2.308964, 10.814581]]}}, "alignment": "type II, with electrons in BiOBr and holes in GeH, 0.23 eV apart", "barriers_from_first_into_second_eV": {"electron": 1.726, "hole": -2.782}, "stack": {"principal_strains": [[0.013, -0.0153], [0.016, -0.0125]], "spacing_A": 2.505, "rigid_binding_meV_per_A2": 8.49, "rise_of_second_sheet_by_the_dipole_eV": 0.018, "before_relaxing": {"symbols": ["Br", "Bi", "O", "O", "Bi", "Br", "Br", "Bi", "O", "O", "Bi", "Br", "Br", "Bi", "O", "O", "Bi", "Br", "Br", "Bi", "O", "O", "Bi", "Br", "Br", "Bi", "O", "O", "Bi", "Br", "Br", "Bi", "O", "O", "Bi", "Br", "Br", "Bi", "O", "O", "Bi", "Br", "Br", "Bi", "O", "O", "Bi", "Br", "Br", "Bi", "O", "O", "Bi", "Br", "Br", "Bi", "O", "O", "Bi", "Br", "Br", "Bi", "O", "O", "Bi", "Br", "H", "Ge", "Ge", "H", "H", "Ge", "Ge", "H", "H", "Ge", "Ge", "H", "H", "Ge", "Ge", "H", "H", "Ge", "Ge", "H", "H", "Ge", "Ge", "H", "H", "Ge", "Ge", "H", "H", "Ge", "Ge", "H", "H", "Ge", "Ge", "H", "H", "Ge", "Ge", "H", "H", "Ge", "Ge", "H", "H", "Ge", "Ge", "H"], "cell": [[12.163776, 0.0, 0.0], [-3.846366, 13.709347, 0.0], [0.0, 0.0, 26.265519]], "positions": [[9.078006, 3.115761, 7.0], [7.825768, 5.608369, 8.593389], [9.659299, 4.985217, 9.848469], [7.244475, 3.738913, 9.848469], [9.078006, 3.115761, 11.103549], [7.825768, 5.608369, 12.696938], [4.069053, 13.086196, 7.0], [6.663182, 1.869456, 8.593389], [8.496713, 1.246304, 9.848469], [6.081888, 0.0, 9.848469], [4.069053, 13.086196, 11.103549], [6.663182, 1.869456, 12.696938], [6.57353, 8.100979, 7.0], [5.321292, 10.593587, 8.593389], [7.154823, 9.970435, 9.848469], [4.739999, 8.724131, 9.848469], [6.57353, 8.100979, 11.103549], [5.321292, 10.593587, 12.696938], [5.410943, 4.362066, 7.0], [4.158705, 6.854674, 8.593389], [5.992236, 6.231522, 9.848469], [3.577412, 4.985218, 9.848469], [5.410943, 4.362066, 11.103549], [4.158705, 6.854674, 12.696938], [4.248356, 0.623153, 7.0], [2.996119, 3.115761, 8.593389], [4.82965, 2.492609, 9.848469], [2.414825, 1.246305, 9.848469], [4.248356, 0.623153, 11.103549], [2.996119, 3.115761, 12.696938], [2.906467, 9.347283, 7.0], [1.654229, 11.839891, 8.593389], [3.48776, 11.216739, 9.848469], [1.072936, 9.970435, 9.848469], [2.906467, 9.347283, 11.103549], [1.654229, 11.839891, 12.696938], [1.74388, 5.60837, 7.0], [0.491642, 8.100978, 8.593389], [2.325173, 7.477826, 9.848469], [-0.089651, 6.231522, 9.848469], [1.74388, 5.60837, 11.103549], [0.491642, 8.100978, 12.696938], [0.581293, 1.869457, 7.0], [-0.670944, 4.362065, 8.593389], [1.162587, 3.738913, 9.848469], [10.911538, 2.492609, 9.848469], [0.581293, 1.869457, 11.103549], [-0.670944, 4.362065, 12.696938], [7.736116, 11.839891, 7.0], [10.330245, 0.623152, 8.593389], [0.0, 0.0, 9.848469], [5.902585, 12.463043, 9.848469], [7.736116, 11.839891, 11.103549], [10.330245, 0.623152, 12.696938], [-0.760596, 10.593587, 7.0], [-2.012834, 13.086195, 8.593389], [-0.179303, 12.463043, 9.848469], [-2.594127, 11.216739, 9.848469], [-0.760596, 10.593587, 11.103549], [-2.012834, 13.086195, 12.696938], [-1.923183, 6.854674, 7.0], [8.988355, 9.347282, 8.593389], [-1.34189, 8.72413, 9.848469], [8.407062, 7.477826, 9.848469], [-1.923183, 6.854674, 11.103549], [8.988355, 9.347282, 12.696938], [6.548057, 10.452011, 19.265519], [6.548057, 10.452011, 17.728514], [6.513353, 8.167119, 16.987943], [6.513353, 8.167119, 15.450938], [8.523297, 7.024674, 19.265519], [8.523297, 7.024674, 17.728514], [8.488592, 4.739782, 16.987943], [8.488592, 4.739782, 15.450938], [10.498536, 3.597337, 19.265519], [10.498536, 3.597337, 17.728514], [10.463832, 1.312446, 16.987943], [10.463832, 1.312446, 15.450938], [2.493465, 10.452011, 19.265519], [2.493465, 10.452011, 17.728514], [2.458761, 8.167119, 16.987943], [2.458761, 8.167119, 15.450938], [4.468705, 7.024674, 19.265519], [4.468705, 7.024674, 17.728514], [4.434, 4.739782, 16.987943], [4.434, 4.739782, 15.450938], [6.443944, 3.597337, 19.265519], [6.443944, 3.597337, 17.728514], [6.40924, 1.312446, 16.987943], [6.40924, 1.312446, 15.450938], [8.419184, 0.17, 19.265519], [8.419184, 0.17, 17.728514], [4.538113, 11.594456, 16.987943], [4.538113, 11.594456, 15.450938], [-1.561127, 10.452011, 19.265519], [-1.561127, 10.452011, 17.728514], [-1.595831, 8.167119, 16.987943], [-1.595831, 8.167119, 15.450938], [0.414113, 7.024674, 19.265519], [0.414113, 7.024674, 17.728514], [0.379408, 4.739782, 16.987943], [0.379408, 4.739782, 15.450938], [2.389352, 3.597337, 19.265519], [2.389352, 3.597337, 17.728514], [2.354648, 1.312446, 16.987943], [2.354648, 1.312446, 15.450938], [4.364592, 0.17, 19.265519], [4.364592, 0.17, 17.728514], [0.483521, 11.594456, 16.987943], [0.483521, 11.594456, 15.450938], [0.31, 0.17, 19.265519], [0.31, 0.17, 17.728514], [8.592705, 11.594456, 16.987943], [8.592705, 11.594456, 15.450938]]}, "relaxed": {"symbols": ["Br", "Bi", "O", "O", "Bi", "Br", "Br", "Bi", "O", "O", "Bi", "Br", "Br", "Bi", "O", "O", "Bi", "Br", "Br", "Bi", "O", "O", "Bi", "Br", "Br", "Bi", "O", "O", "Bi", "Br", "Br", "Bi", "O", "O", "Bi", "Br", "Br", "Bi", "O", "O", "Bi", "Br", "Br", "Bi", "O", "O", "Bi", "Br", "Br", "Bi", "O", "O", "Bi", "Br", "Br", "Bi", "O", "O", "Bi", "Br", "Br", "Bi", "O", "O", "Bi", "Br", "H", "Ge", "Ge", "H", "H", "Ge", "Ge", "H", "H", "Ge", "Ge", "H", "H", "Ge", "Ge", "H", "H", "Ge", "Ge", "H", "H", "Ge", "Ge", "H", "H", "Ge", "Ge", "H", "H", "Ge", "Ge", "H", "H", "Ge", "Ge", "H", "H", "Ge", "Ge", "H", "H", "Ge", "Ge", "H", "H", "Ge", "Ge", "H"], "cell": [[12.163776, 0.0, 0.0], [-3.846366, 13.709347, 0.0], [0.0, 0.0, 26.246389]], "positions": [[9.074474, 3.093531, 7.108711], [7.819108, 5.586817, 8.703615], [9.652333, 4.963034, 9.961069], [7.238224, 3.71935, 9.949794], [9.07312, 3.093743, 11.206423], [7.80754, 5.608014, 12.798609], [4.067523, 13.063304, 7.108704], [6.659955, 1.847372, 8.703919], [8.495153, 1.224098, 9.959238], [6.081993, -0.020725, 9.949782], [4.069842, 13.062135, 11.207184], [6.665946, 1.86193, 12.795042], [6.570498, 8.078437, 7.107742], [5.321939, 10.570551, 8.702825], [7.154456, 9.949185, 9.963447], [4.737188, 8.70055, 9.949546], [6.570283, 8.079765, 11.216224], [5.33277, 10.552833, 12.800468], [5.405044, 4.340587, 7.108207], [4.156591, 6.832496, 8.703771], [5.985751, 6.208639, 9.964155], [3.570599, 4.963492, 9.952612], [5.406236, 4.341621, 11.212662], [4.151718, 6.825798, 12.81424], [4.246522, 0.601337, 7.109667], [2.993102, 3.094025, 8.70423], [4.824738, 2.472301, 9.963775], [2.413905, 1.22449, 9.952457], [4.246148, 0.602052, 11.209527], [2.980088, 3.095731, 12.812147], [2.902849, 9.323905, 7.109954], [1.654527, 11.817087, 8.704381], [3.489748, 11.193011, 9.961868], [1.072402, 9.948064, 9.950405], [2.906699, 9.323098, 11.209158], [1.684593, 11.813903, 12.787414], [1.738318, 5.585725, 7.110339], [0.488785, 8.078104, 8.705023], [2.322159, 7.45234, 9.965083], [-0.095658, 6.208075, 9.950494], [1.741574, 5.584854, 11.209806], [0.48228, 8.073997, 12.787418], [0.579914, 1.846208, 7.109166], [-0.675697, 4.339797, 8.704395], [1.158068, 3.714678, 9.964427], [10.907965, 2.468001, 9.94973], [0.57987, 1.845933, 11.209566], [-0.702924, 4.333854, 12.789365], [7.737685, 11.816708, 7.107971], [10.329555, 0.600821, 8.703194], [0.00132, -0.022758, 9.962722], [5.904104, 12.438051, 9.948758], [7.73562, 11.816444, 11.211935], [10.330444, 0.581168, 12.796149], [-0.760126, 10.571196, 7.110753], [-2.013945, 13.06376, 8.703761], [-0.178522, 12.442719, 9.964815], [-2.591817, 11.194467, 9.951165], [-0.763071, 10.572546, 11.208134], [-1.993333, 13.068822, 12.80626], [-1.925878, 6.832837, 7.110119], [8.984369, 9.324818, 8.703252], [-1.345477, 8.703968, 9.964618], [8.402614, 7.457437, 9.949295], [-1.929046, 6.833884, 11.207579], [8.980295, 9.339147, 12.806044], [6.570812, 10.301398, 18.779679], [6.538229, 10.459997, 17.249019], [6.518475, 8.179287, 16.416571], [6.53086, 8.153163, 14.881238], [8.413018, 7.256189, 18.81858], [8.507924, 7.081143, 17.293032], [8.518713, 4.68924, 16.907913], [8.594695, 4.417785, 15.398872], [10.524855, 3.795325, 19.356433], [10.530645, 3.682135, 17.826766], [10.448079, 1.364217, 17.135847], [10.371023, 1.430543, 15.603234], [2.540663, 10.377878, 19.00001], [2.49848, 10.481756, 17.46722], [2.455419, 8.217809, 16.612792], [2.394408, 8.287378, 15.082366], [4.593616, 7.20195, 18.783529], [4.50547, 7.081743, 17.252014], [4.459267, 4.705884, 16.78473], [4.482458, 4.489226, 15.263974], [6.400345, 3.833505, 19.234666], [6.451923, 3.663949, 17.709474], [6.402024, 1.304223, 17.169059], [6.411161, 1.227279, 15.634771], [8.468948, 0.004285, 19.375809], [8.439715, 0.170705, 17.851176], [4.499673, 11.704631, 16.788583], [4.392179, 11.985822, 15.28305], [-1.722377, 10.374236, 18.937702], [-1.609417, 10.461845, 17.406973], [-1.583452, 8.173335, 16.61518], [-1.520889, 8.157747, 15.084307], [0.453714, 7.28223, 18.969271], [0.440337, 7.112101, 17.441973], [0.394257, 4.74254, 16.964487], [0.357489, 4.594426, 15.437975], [2.531946, 3.722836, 19.208037], [2.441286, 3.654412, 17.676515], [2.366213, 1.326373, 17.018137], [2.429158, 1.292408, 15.48251], [4.269446, 0.086151, 19.359464], [4.342015, 0.172566, 17.82933], [0.451554, 11.654996, 16.882806], [0.442006, 11.851171, 15.361614], [0.370398, -0.037233, 19.19556], [0.322083, 0.160265, 17.672805], [8.57551, 11.664625, 16.664758], [8.612741, 11.827442, 15.13875]]}}, "notes_on_the_results": {"warnings": ["In this cell GeH ripples by 0.8 Å from crest to trough, in r²SCAN+rVV10. The spacing is between the faces' mean heights, and the binding is against the sheets held in that shape."]}, "run_times": ["HSE06 bands of a free sheet in our DFT code, on 12×12 k-points (6 atoms): 75 s on 16 vCPUs (Intel Xeon).", "HSE06 bands of a free sheet with spin–orbit coupling in our DFT code, on 12×12 k-points (6 atoms): 944 s on 16 vCPUs (Intel Xeon).", "r²SCAN bands of a free sheet with spin–orbit coupling in our DFT code, on 24×24 k-points (6 atoms): 64 s on 16 vCPUs (Intel Xeon).", "relaxation in r²SCAN+rVV10, in our DFT code (114 atoms): 138 s on 16 vCPUs (AMD EPYC).", "single point in r²SCAN+rVV10, in our DFT code, 3 runs (48 to 114 atoms): 19 to 93 s each on 16 vCPUs (AMD EPYC, Intel Xeon)."]}